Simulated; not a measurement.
{"material": "amorphous In₇₆Zn₂₄ oxide", "family": "amorphous oxide semiconductors", "design": {"base": "In", "second": "Zn", "second_percent": 24, "third": null, "third_percent": 0, "fourth": null, "fourth_percent": 0}, "nominal_atomic_percent": {"In": 31.93, "O": 57.98, "Zn": 10.08}, "method": "One cell of this glass, which learned potentials quenched from the melt and DFT then relaxed. One cell's values scatter about the glass's. Springs kept the hot anions from pairing. So fast a quench leaves more disorder than a real glass has, and the composition may really crystallise or unmix. VASP then calculated the cells in r²SCAN+rVV10 at one k-point, without spin. A cell counts as relaxed if no force is over 0.15 eV/Å. A learned potential proposes how the ions follow a strain or a field, and directions in which it slides are pinned. That can leave one cell's modulus a fifth too high. The moduli are Voigt's averages, an upper bound. Neighbours are counted within 1.32 times the cation's usual distance to its three nearest anions, and their means are over the cations. The mean bond length averages each kind of bond's median. The formation energy is from the elements' crystals and molecules, whose runs had their own cutoff and k-meshes, with no correction. The electrons' responses are plain r²SCAN's. The spectrum is of independent electrons on a finer mesh, with the empty bands raised by HSE06's shift. Tauc's line is fitted where α is 30,000 to 200,000 per cm, and no gap is given where it ends well below the cells' lowest transitions. The index is at 633 nm, from ε∞ in a finite field, with that spectrum's dispersion.", "check_against_measurements": {"summary": "Against measurements on dense films and bulk glasses of oxides and oxynitrides, this method's mean error, and its root-mean-square error in a change, were: density 1% low and 5% (45 cases); Young's modulus 18% low and 21% (29 cases); index 1% high and 3% (34 cases); dielectric constant κ 3% low and 37% (76 cases); Tauc gap 13% low and 23% (31 cases, and 1 with no value). Over amorphous materials of all sorts, they were 1% high and 2% for 50 bond lengths, and 1% high and 13% for 53 coordination numbers. No formation energy or thermal conductivity was compared.", "properties": {"density": {"bar": "met", "least_change_taken_as_resolved": "12%"}, "Young's modulus": {"bar": "missed, with an error in a change of 21% (23% among films), against a bar of 11% and 64% for predicting no change", "least_change_taken_as_resolved": "26%"}, "refractive index": {"bar": "missed, with an error in a change of 4.1% among films, against a bar of 3.5% and 19% for predicting no change", "least_change_taken_as_resolved": "7%"}, "dielectric constant κ": {"bar": "missed, with an error in a change of 37% (45% among films), against a bar of 15% and 90% for predicting no change", "least_change_taken_as_resolved": "57%"}, "mean bond length": {"bar": "missed, with an error in a change of 2.7% among films, against a bar of 2% and 22% for predicting no change", "least_change_taken_as_resolved": "4%"}, "mean coordination number": {"bar": "missed, with an error in a change of 13% (15% among films), against a bar of 10% and 69% for predicting no change", "least_change_taken_as_resolved": "17%"}}}, "atoms_in_the_cell": {"In": 32, "O": 58, "Zn": 10}, "density_g_per_cm3": 6.611, "youngs_modulus_gpa": 103.932, "mean_coordination": 5.167, "mean_bond_length_angstrom": 2.136, "formation_energy_ev_per_atom": -1.728, "bulk_modulus_gpa": 99.757, "shear_modulus_gpa": 39.179, "failures": [], "structure_from_the_learned_potential": {"cubic_cell_side_angstrom": 10.982, "positions_angstrom": {"In": [[0.219, 3.11, 0.814], [10.312, 7.052, 6.325], [6.976, 6.811, 8.126], [6.852, 10.676, 0.066], [8.578, 4.746, 5.77], [10.004, 5.312, 9.034], [2.063, 5.629, 0.231], [8.297, 5.935, 2.772], [0.507, 5.551, 3.115], [4.371, 0.635, 5.175], [2.409, 2.927, 8.448], [4.412, 2.595, 0.003], [9.858, 9.377, 9.07], [4.248, 0.214, 8.393], [4.354, 8.694, 6.608], [9.684, 1.61, 8.674], [9.773, 10.408, 5.26], [7.351, 10.579, 7.79], [3.864, 10.795, 1.995], [5.179, 5.795, 2.454], [8.943, 2.672, 3.101], [4.362, 8.067, 10.425], [2.82, 5.599, 5.633], [1.698, 8.685, 4.74], [10.351, 8.616, 1.723], [0.333, 2.922, 5.834], [7.551, 4.064, 10.911], [1.103, 0.466, 3.156], [7.243, 10.05, 3.333], [1.755, 8.203, 8.382], [1.605, 10.977, 10.575], [3.067, 3.371, 3.242]], "O": [[6.131, 8.726, 0.315], [7.719, 1.659, 7.344], [6.836, 5.548, 1.18], [10.806, 9.696, 3.431], [3.13, 1.353, 9.761], [0.129, 8.883, 6.057], [3.018, 1.403, 3.777], [3.245, 1.443, 7.004], [5.623, 7.17, 6.449], [2.153, 1.013, 1.364], [5.407, 6.544, 9.415], [6.565, 7.104, 3.405], [4.68, 3.602, 1.892], [1.1, 10.199, 8.582], [5.361, 0.975, 1.094], [10.469, 4.976, 6.958], [3.099, 9.506, 0.4], [7.843, 8.725, 8.626], [9.872, 6.163, 4.353], [9.383, 2.927, 5.19], [10.839, 9.73, 0.05], [8.686, 0.131, 9.916], [5.807, 2.167, 4.553], [9.906, 4.376, 2.149], [10.519, 1.58, 2.174], [2.001, 6.753, 4.035], [2.435, 9.604, 3.026], [8.158, 5.988, 9.75], [2.655, 6.877, 9.664], [3.205, 4.527, 7.352], [0.421, 4.621, 10.338], [3.754, 6.705, 1.242], [1.733, 4.221, 1.859], [10.713, 7.439, 8.508], [6.751, 4.398, 6.815], [9.519, 10.757, 7.395], [1.527, 4.09, 4.651], [5.239, 10.403, 3.564], [2.536, 7.453, 6.581], [8.375, 0.75, 4.1], [0.013, 1.535, 10.425], [8.887, 7.329, 1.39], [7.675, 2.54, 1.432], [8.015, 9.223, 5.056], [8.287, 6.705, 6.49], [6.044, 0.365, 9.289], [0.507, 0.815, 5.23], [3.155, 4.071, 10.112], [5.532, 10.529, 6.653], [0.858, 7.046, 1.522], [2.939, 10.046, 5.804], [3.796, 9.162, 8.592], [8.283, 10.285, 1.57], [7.47, 4.339, 3.934], [0.577, 2.202, 7.734], [5.905, 3.422, 9.815], [8.819, 3.439, 9.278], [4.29, 4.878, 4.26]], "Zn": [[2.487, 8.093, 1.833], [1.548, 0.22, 6.866], [6.066, 2.291, 2.535], [7.376, 7.261, 0.173], [7.02, 7.578, 5.185], [5.808, 4.088, 5.168], [4.036, 5.412, 8.844], [7.52, 1.74, 5.487], [6.868, 3.101, 8.24], [9.694, 0.435, 0.678]]}}, "structure_relaxed_by_dft": {"cubic_cell_side_angstrom": 10.97, "positions_angstrom": {"In": [[0.232, 3.103, 0.811], [10.317, 7.04, 6.319], [6.963, 6.793, 8.111], [6.859, 10.666, 0.069], [8.565, 4.743, 5.759], [9.999, 5.311, 9.023], [2.056, 5.633, 0.227], [8.289, 5.92, 2.758], [0.503, 5.547, 3.105], [4.362, 0.64, 5.175], [2.398, 2.924, 8.448], [4.4, 2.592, 0.013], [9.849, 9.36, 9.069], [4.247, 0.217, 8.386], [4.341, 8.681, 6.601], [9.675, 1.604, 8.669], [9.765, 10.403, 5.257], [7.341, 10.552, 7.764], [3.871, 10.776, 1.986], [5.175, 5.786, 2.444], [8.938, 2.662, 3.096], [4.355, 8.058, 10.418], [2.809, 5.596, 5.624], [1.691, 8.688, 4.732], [10.309, 8.619, 1.726], [0.328, 2.928, 5.83], [7.551, 4.055, 10.897], [1.113, 0.472, 3.154], [7.23, 10.038, 3.33], [1.75, 8.201, 8.372], [1.606, 10.966, 10.567], [3.067, 3.369, 3.238]], "O": [[6.12, 8.724, 0.326], [7.712, 1.653, 7.339], [6.828, 5.535, 1.175], [10.798, 9.691, 3.433], [3.127, 1.349, 9.752], [0.127, 8.881, 6.058], [3.011, 1.407, 3.781], [3.257, 1.46, 6.995], [5.612, 7.16, 6.439], [2.17, 1.034, 1.36], [5.398, 6.539, 9.402], [6.564, 7.101, 3.396], [4.685, 3.598, 1.895], [1.093, 10.193, 8.579], [5.37, 0.97, 1.095], [10.471, 4.96, 6.946], [3.093, 9.502, 0.392], [7.83, 8.705, 8.634], [9.858, 6.163, 4.344], [9.367, 2.922, 5.185], [10.837, 9.715, 0.054], [8.686, 0.135, 9.924], [5.791, 2.166, 4.556], [9.892, 4.366, 2.14], [10.519, 1.578, 2.179], [1.983, 6.754, 4.033], [2.437, 9.606, 3.023], [8.146, 5.974, 9.731], [2.647, 6.874, 9.649], [3.181, 4.526, 7.342], [0.42, 4.617, 10.329], [3.744, 6.704, 1.243], [1.736, 4.221, 1.852], [10.702, 7.425, 8.502], [6.743, 4.405, 6.813], [9.508, 10.735, 7.393], [1.517, 4.093, 4.636], [5.23, 10.391, 3.564], [2.524, 7.444, 6.572], [8.356, 0.754, 4.084], [0.03, 1.538, 10.408], [8.888, 7.293, 1.359], [7.68, 2.515, 1.42], [8.006, 9.226, 5.067], [8.29, 6.699, 6.492], [6.046, 0.339, 9.275], [0.502, 0.821, 5.22], [3.149, 4.07, 10.105], [5.527, 10.511, 6.637], [0.841, 7.04, 1.519], [2.929, 10.042, 5.8], [3.793, 9.152, 8.584], [8.299, 10.231, 1.575], [7.456, 4.326, 3.925], [0.58, 2.18, 7.72], [5.902, 3.397, 9.813], [8.821, 3.433, 9.266], [4.281, 4.888, 4.257]], "Zn": [[2.466, 8.092, 1.83], [1.538, 0.235, 6.868], [6.07, 2.283, 2.542], [7.366, 7.257, 0.153], [7.018, 7.572, 5.18], [5.789, 4.086, 5.168], [4.022, 5.406, 8.836], [7.515, 1.751, 5.483], [6.863, 3.097, 8.23], [9.689, 0.44, 0.689]]}}, "run_times": ["melt and quench on the learned potential PET-MAD-S 1.6 (with VASP's single points, to correct its pressure), 4 runs (100 atoms): 2,609 to 4,127 s each on 16 vCPUs (AMD EPYC, Intel Xeon).", "r²SCAN+rVV10 relaxation in VASP, 6 runs (100 atoms): 752 to 9,848 s each on 16 vCPUs (AMD EPYC).", "r²SCAN response to a field in VASP, 4 runs (100 atoms): 2,399 to 4,241 s each on 16 vCPUs (AMD EPYC, Intel Xeon).", "r²SCAN+rVV10 force constants in VASP, 4 runs (100 atoms): 1,809 to 2,444 s each on 16 vCPUs (AMD EPYC).", "r²SCAN+rVV10 elastic constants in VASP, 6 runs (100 atoms): 2,446 to 5,470 s each on 16 vCPUs (AMD EPYC, Intel Xeon).", "HSE06 levels in VASP, 4 runs (100 atoms): 194 to 452 s each on 16 vCPUs (AMD EPYC, Intel Xeon).", "r²SCAN optical spectrum in VASP, 4 runs (100 atoms): 1,361 to 1,776 s each on 16 vCPUs (AMD EPYC).", "melt and quench on the learned potential PET-MAD-S 1.6, 2 runs (100 atoms): 2,387 to 3,809 s each on 16 vCPUs (Intel Xeon)."]}